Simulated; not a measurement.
{"step": "AlH(CH3)2F* → Al(CH3)2F* + H*", "face": "IrAl(110)", "about": "Part of a network of reactions for the thermal atomic layer deposition of IrAl on itself. The slab was cut from the crystal at rev-vdW-DF2's lattice (a = 3.006 Å), and is 6.5 Å thick, with its lowest 50% of atoms held and Al and Ir outermost. In rev-vdW-DF2 it had the lowest surface energy, by only 1 to 3%, of 8 endings of 5 low-index faces that aren't polar, each in its smallest cell, at chemical potentials midway between those of the film's equilibria with its two neighbouring solids. In rev-vdW-DF2's tests of this slab with Cl, CO and an adatom, a finer k-mesh than the energies' moved an energy of adsorption by up to 0.04 eV (2.2%), a wider cell (where the site was the same) by 0.02 eV (1.0%), and more held layers by 0.08 eV (4.1%), where the percentages are of those energies' mean size.", "method": "Plane-wave PAW DFT in our DFT code. rev-vdW-DF2 made the structures and vibrations, from starts that learned potentials proposed, and r²SCAN+rVV10, optB88-vdW and RPBE are single points on those structures. optB88-vdW is close kin to rev-vdW-DF2, so their agreement shows little, and RPBE has no dispersion, so it binds large fragments too weakly. A star marks what is adsorbed. Each fragment is alone in its cell on a clean face, where a film that grows is crowded and rough. Energies are electronic, with no zero-point energy unless they say so. The slab is Al32Ir32, with its lowest 32 atoms held, in a cell of 1.02 nm² by 25 Å, with a dipole correction. Its k-mesh is 2×2 shifted for structures and 3×3 for energies, which are extrapolated from a Gaussian smearing of 0.2 eV. Each energy had a search for lower electronic states. rev-vdW-DF2's also tested for a magnet, and the other methods have spin only where it found one. Wavenumbers are with the slab held still, so by the reduced mass the stretch of a bond to one of its atoms is too low, by up to about half where that atom is much the lighter. Reactants and products are each at their lowest found, and apart, from runs that aren't among those timed here. Atoms count as bonded within 1.22 times the sum of their covalent radii plus 0.1 Å, and hollows of different stacking aren't told apart.", "search": "The learned potential PET-MAD began 18 scans and 40 guesses with the bonds half made, and refined the lowest, which it also tried at 24 other places. Another learned potential climbed from 32 copies of the lowest tops. DFT tried 1 of the lowest paths, and a lower one may exist. Moves between sites and conformers are taken to be faster than the step. One calculator jumped between all these structures, which is the likely cause of any warning on its trajectory's energy.", "known_errors": ["Against 15 barriers of small molecules on Ru, Rh, Ir and NiAl, derived from measurements (three are those of functionals that match molecular beams, one of them RPBE), the mean absolute error was 0.41 eV (46% of the mean size) in rev-vdW-DF2, 0.50 (55%) in r²SCAN+rVV10, 0.35 (39%) in optB88-vdW and 0.16 (18%) in RPBE. On average rev-vdW-DF2 put the 7 from the gas 0.56 eV (77%) too low, the 5 splittings on the surface 0.29 eV (31%) too low and the 3 recombinations 0.28 eV (22%) too high. In rev-vdW-DF2, 29 differences between them of over 0.2 eV (0.87 on average) were 58% off, and 86% had the right sign. So rev-vdW-DF2 missed our pass mark (0.2 eV and 25%, with differences under 50% off and 85% right in sign). RPBE met it. Trends between faces are barely tested. No measured case had a halogen, a precursor or a large ligand, or was on Mo or a silicide.", "In all 26 whole reactions that were checked against tabulated enthalpies (of metal halides, carbonyls and RuO₄), all four methods put the way from the gaseous precursor to the film too far uphill, by a mean 1.6 to 1.9 eV a molecule (47% to 57% of the mean size). Their spread doesn't show this error, and how it's shared among the steps is unknown.", "A random 162 steps were searched again on PET-MAD alone, about three times as hard and from another seed. In rev-vdW-DF2 its top was over 0.1 eV lower (about 14% of a typical barrier) in 24, and that much higher in 11. Only 10 of the lower ones were converged saddles that lead to the products, and those were at most 0.5 eV lower.", "As a test of the program alone, VASP made r²SCAN+rVV10 single points on the same structures for 1099 steps of smaller fragments without spin. Its barriers differed from our DFT code's by a mean 0.004 eV (0.6% of their mean size), and by at most 0.03."], "outcome": "The top is a saddle that was converged on DFT's forces, with a negative curvature along its mode. DFT relaxations from its two sides gave the structures before and after it. Those could stop at 0.05 eV/Å, so either may be a shelf and no true minimum. The Al–H distance is already 2.09 Å in the minimum before this saddle, as such a bond is stretched in the reactant too.", "top_above_the_reactants_eV": {"rev-vdW-DF2": 0.14, "r²SCAN+rVV10": 0.16, "optB88-vdW": 0.15, "RPBE": 0.13, "range": "0.03 eV, 21% of their mean size (0.02 eV without RPBE)"}, "reaction_energy_eV": {"rev-vdW-DF2": -0.07, "r²SCAN+rVV10": -0.02, "optB88-vdW": -0.09, "RPBE": -0.09, "range": "0.07 eV, of values near zero (0.07 eV without RPBE)", "signs": "too near zero to tell"}, "rates": {"about": "By transition-state theory, at kT/h over the highest in free energy of the top and the two sides, with no tunnelling, diffusion or count of equivalent paths. Where two fragments meet, a constant is per site, and is to be multiplied by both coverages. The adsorbate's atoms vibrate harmonically on a rigid slab, with imaginary modes and those under 50 cm⁻¹ raised to that, which understates the entropy of what is loosely bound.", "°C": [200, 300, 400], "forward": {"rev-vdW-DF2_zero_point_change_to_the_top_eV": -0.07, "rev-vdW-DF2_prefactor_over_the_top_at_300_°C_per_s": "1.2e+13", "log10_rate_constant_per_s": {"rev-vdW-DF2": [12.3, 12.5, 12.6], "r²SCAN+rVV10": [12.1, 12.3, 12.5], "optB88-vdW": [12.1, 12.3, 12.5], "RPBE": [12.4, 12.6, 12.7], "range": [0.3, 0.3, 0.2], "range_without_RPBE": [0.2, 0.2, 0.1]}}, "backward": {"rev-vdW-DF2_zero_point_change_to_the_top_eV": -0.05, "rev-vdW-DF2_prefactor_over_the_top_at_300_°C_per_s": "2.9e+12", "log10_rate_constant_per_s": {"rev-vdW-DF2": [10.7, 11.0, 11.2], "r²SCAN+rVV10": [11.1, 11.3, 11.5], "optB88-vdW": [10.3, 10.7, 11.0], "RPBE": [10.6, 10.9, 11.2], "range": [0.8, 0.6, 0.5], "range_without_RPBE": [0.8, 0.6, 0.5]}}}, "in_rev-vdW-DF2": {"apart": {"AlH(CH3)2F*": "Al to 2 Al and 2 Ir; C to 1 Ir; F to 1 Al; H to 1 Ir", "Al(CH3)2F*": "Al to 2 Al and 2 Ir; C to 1 Ir; F to 1 Al", "H*": "H to 1 Ir"}, "along_the_path": {"before": {"eV_against_the_top_on_the_structures_mesh": -0.16, "parting_Al1–H11_Å": 2.09, "bonded": "Al to 2 Al and 2 Ir; C to 1 Ir; F to 1 Al; H to 1 Ir"}, "top": {"eV_against_the_top_on_the_structures_mesh": 0.0, "parting_Al1–H11_Å": 2.8, "bonded": "Al to 2 Al and 2 Ir; C to 1 Ir; F to 1 Al; H to 1 Ir"}, "after": {"eV_against_the_top_on_the_structures_mesh": -0.01, "parting_Al1–H11_Å": 2.98, "bonded": "Al to 2 Al and 2 Ir; C to 1 Ir; F to 1 Al; H to 2 Ir"}}, "at_the_top": {"bonds_to_the_slab_Å": {"Al1–Ir(s)": [2.5, 2.64], "Al1–Al(s)": [2.76, 3.08], "C2–Ir(s)": [2.24], "F10–Al(s)": [1.91], "H11–Ir(s)": [1.73]}, "own_bonds_Å": {"Al1–C2": 2.35, "Al1–C6": 1.95, "Al1–F10": 1.82}, "bader_charge_e": 0.06, "bader_charges_e": {"Al1": 2.24, "C2": -0.38, "C6": -0.71, "F10": -0.95}, "work_function_eV": {"clean": 5.22, "with_it": 4.87}, "d_band_centre_of_the_bonded_atoms_when_clean_eV": -1.69, "largest_move_of_a_slab_atom_Å": 0.24, "wavenumbers_cm-1": "342i 73 91 117 119 151 182 208 232 238 254 330 395 399 489 648 656 667 710 777 1184 1223 1394 1399 1402 1445 1500 2887 2930 2932 2990 3003 3014", "structure_Å": "Al1 0.00 0.00 1.96; C2 1.17 2.03 2.15; H3 1.90 2.85 2.13; H4 1.64 1.29 2.82; H5 0.28 2.44 2.66; C6 -0.99 0.11 3.64; H7 -1.49 -0.85 3.84; H8 -0.34 0.34 4.50; H9 -1.77 0.88 3.59; F10 1.52 -0.99 2.09; H11 -1.34 -2.25 0.98; Al(s) 1.85 -1.07 0.21; Al(s) -1.78 1.48 -0.08; Ir(s) 0.89 1.51 -0.01; Ir(s) -0.91 -1.01 -0.13"}}, "run_times": ["a search for a fragment's poses with the learned potential PET-MAD (75 atoms): 717 s on 16 vCPUs (Intel Xeon).", "a search for a step's saddles with the learned potential PET-MAD (75 atoms): 262 s on 16 vCPUs (Intel Xeon).", "rev-vdW-DF2 search for a saddle and its ends in our DFT code, with the learned potential PET-MAD choosing the steps, 4 runs (75 atoms): 151 to 343 s each on 16 vCPUs (AMD EPYC, Intel Xeon).", "rev-vdW-DF2 relaxation of a slab in our DFT code (64 atoms): 18 s on 16 vCPUs (AMD EPYC).", "rev-vdW-DF2 single point on a slab in our DFT code, with a search for lower electronic states, 3 runs (64 to 75 atoms): 13 to 184 s each on 16 vCPUs (AMD EPYC).", "r²SCAN+rVV10 single point on a slab in our DFT code, with a search for lower electronic states, 2 runs (64 to 75 atoms): 79 to 157 s each on 16 vCPUs (AMD EPYC, Intel Xeon).", "optB88-vdW single point on a slab in our DFT code, with a search for lower electronic states, 2 runs (64 to 75 atoms): 30 to 89 s each on 16 vCPUs (AMD EPYC, Intel Xeon).", "RPBE single point on a slab in our DFT code, with a search for lower electronic states, 2 runs (64 to 75 atoms): 19 to 138 s each on 16 vCPUs (AMD EPYC, Intel Xeon).", "searches for saddles and their ends with a learned potential, and not DFT (75 atoms): 18 s on one shared H100.", "rev-vdW-DF2 force constants of an adsorbate by finite differences in our DFT code, 2 runs (75 atoms): 421 to 1,169 s each on 16 vCPUs (AMD EPYC, Intel Xeon)."]}